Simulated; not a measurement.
{"formula": "La2Ag12Al5", "space_group": "R-3m", "property": "relaxed structure and formation energy", "method": {"name": "r²SCAN", "program": "dft", "known_error": "On alloys and other crystals with few anions or none in our tests, it missed measured formation enthalpies by 0.05 eV per atom and volumes by 1.5% on average. Its competing phases and elements may have used any of our builds. Put on one zero, their energies agreed within 0.13 meV per atom in nine of ten, but about one magnetic run in fifty ended in another state."}, "notes": ["A learned potential took the relaxation's first steps, and DFT finished it. No distortion of lower symmetry was looked for, except any that an order of spins or orbitals brings, so the crystal may be unstable against one.", "The hull is built from a list of measured and predicted phases of these elements, in the same method. Most of those were relaxed by a learned potential and then loosely by DFT, which in a few left the potential's cell as it was.", "In our tests the cohesive energies of 22 transition metals missed by 0.4 eV per atom on average, and a compound carries its elements' errors in proportion.", "The states at the Fermi level are averaged over about 0.1 eV.", "A label such as Ag1 counts that element's sites, in the structure's order.", "The formation energy is relative to double hcp La, fcc Ag and fcc Al.", "Our list of phases has no other structure of this formula, so none was compared."], "values": {"formation_energy_eV_per_atom": -0.209, "energy_above_hull_meV_per_atom": 40, "cohesive_energy_eV_per_atom": 3.38, "band_gap_eV": 0.0, "states_at_fermi_level_per_eV_per_atom": 0.43, "unenhanced_sommerfeld_coefficient_mJ_per_K2_per_mol_of_atoms": 1.0, "density_g_per_cm3": 7.84, "volume_Å3_per_atom": 19.02, "magnetic_order": "none", "dimensions_of_bonding": 3, "is_polar": false, "nearest_neighbours_Å": {"Al–Al": 2.68, "Ag–Al": 2.7, "La–Ag": 3.35}, "neighbours": {"La": "15 Ag at 3.35 to 3.73 Å and 4 Al (1 at 3.40 and 3 at 3.65 Å)", "Ag1": "4 Al (2 at 2.73 and 2 at 3.11 Å), 6 Ag (2 at 2.81, 2 at 2.86 and 2 at 2.91 Å) and 2 La at 3.35 Å [distorted icosahedron]", "Ag2": "3 Al (2 at 2.70 and 1 at 2.91 Å), 6 Ag (4 at 2.86 and 2 at 2.91 Å) and 3 La (1 at 3.44, 1 at 3.47 and 1 at 3.73 Å)", "Al1": "4 Al (1 at 2.68 and 3 at 2.91 Å), 9 Ag (3 at 2.91 and 6 at 3.11 Å) and 1 La at 3.40 Å", "Al2": "8 Ag (4 at 2.70 and 4 at 2.73 Å), 2 Al at 2.91 Å and 2 La at 3.65 Å [icosahedron]"}, "lowest_mixture_of_other_formulas": [{"formula": "La2Ag5Al5", "space_group": "Pmmm", "share_of_atoms": 0.632, "formation_energy_eV_per_atom": -0.394, "structure_is_from": "Alexandria"}, {"formula": "Ag", "share_of_atoms": 0.368}], "energy_above_that_mixture_meV_per_atom": 40}, "structure": {"cell": {"a": 9.484, "c": 13.921}, "sites": [["La", "6c", 0, 0, 0.3404], ["Ag", "18f", 0.2961, 0, 0], ["Ag", "18h", 0.1612, 0.8388, 0.1822], ["Al", "6c", 0, 0, 0.0963], ["Al", "9d", 0.5, 0, 0.5]], "relaxed_in": "r²SCAN", "before_relaxation": {"source": "a calculated one from the Alexandria database", "space_group": "R-3m", "cell": {"a": 9.561, "c": 14.091}, "sites": [["La", "6c", 0, 0, 0.3387], ["Ag", "18f", 0.2973, 0, 0], ["Ag", "18h", 0.1603, 0.8397, 0.1822], ["Al", "6c", 0, 0, 0.0948], ["Al", "9d", 0.5, 0, 0.5]]}}, "notes_on_the_results": {"notes": ["The relaxed crystal is itself among the listed phases, one from Alexandria.", "No lower state came from starting with parallel or opposed spins."]}, "run_times": {"relaxation_and_ground_state": ["The learned potential PET-MAD, first guess at the structure, which DFT may not use (19 atoms): 15 s on 4 vCPUs (Intel Xeon).", "r²SCAN single point, 3 runs (19 atoms): from 15 s (108 k-points, light settings) to 41 s (32 k-points, spin-polarised) on 4 vCPUs (Intel Xeon), summing to 82 s.", "r²SCAN single point, 9 runs: from 8 s (19 atoms, 108 k-points, spin-polarised, light settings) to 61 s (38 atoms, 64 k-points, spin-polarised, light settings) on 16 vCPUs, summing to 3.3 min.", "r²SCAN relaxation (19 atoms, 112 k-points, 5 steps): 9 s on 16 vCPUs (AMD EPYC).", "r²SCAN single point with band energies (19 atoms, 175 k-points, bands at 101 k-points): 22 s on 16 vCPUs (Intel Xeon).", "Together these used 68 vCPU-minutes."]}}